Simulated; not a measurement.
{"formula": "Na2AuSb", "space_group": "Cmcm", "property": "point defect", "of": {"defect": "Mg on Na's site"}, "method": {"name": "HSE06 supercell at one k-point, with the atoms held where r²SCAN+rVV10 left them after a search in PBEsol, and corrected for its size", "program": "VASP 6.6.1, with our DFT code for the band gap and the permittivities, and pydefect 0.10.1 for the correction"}, "notes": ["Charges from +1 to −1 were calculated, in a supercell of 48 atoms whose images lie 10.9 Å apart. There, at one mean-value k-point, away from Γ, VASP relaxed eleven defect structures with PBEsol, and then, with r²SCAN+rVV10, the best at each charge that the defect held. A relaxation stops, often at its first step in the second functional, once it is predicted to gain under 4 meV more in the first or 8 meV in the second, and that gain is counted. One that runs out of steps may have up to 50 meV left. The size correction (after Kumagai and Oba) uses a static permittivity of 11 to 29 by axis.", "Only the nearest neighbours are listed, so longer bonds may be left out.", "A shallow level's depth isn't the hybrid's own, since the model takes its mass and permittivity from the study in r²SCAN.", "The remaining notes are on the crystal's structure and ground state.", "Without spin–orbit coupling, a narrow gap in r²SCAN+rVV10 of a compound of Sb, Te, Hg or Tl can be too wide as well as too narrow.", "With spin–orbit coupling a gap in r²SCAN+rVV10 is usually too narrow, so it needn't be nearer the real one than the gap without."], "caution": "Some of these results are doubtful; see the notes after them.", "structure": {"cell": {"a": 9.181, "b": 7.519, "c": 5.82}, "sites": [["Na", "8g", 0.1784, 0.3365, 0.25], ["Au", "4a", 0, 0, 0], ["Sb", "4c", 0, 0.7019, 0.25]], "relaxed_in": "r²SCAN+rVV10", "starting_structure": "a measured one from the Crystallography Open Database"}, "values": {"host_band_gap_eV": 0.67, "stable_charges": [1, 0], "further_charges_may_be_stable": true, "transition_levels": [{"charges": "+1/0", "above_valence_band_eV": 0.67, "below_conduction_band_eV": 0.0, "kind": "shallow donor"}]}, "ground_state": {"method": "r²SCAN+rVV10", "program": "our DFT code", "energy_above_hull_meV_per_atom": 0, "magnetic_order": "none"}, "notes_on_the_results": {"notes": ["VASP then ran HSE06 on two of the defect's structures and on the perfect cell, with the atoms held. Those are the states that were stable in r²SCAN or might become so, and the hybrid hasn't tested any other charge. The valence-band top is the perfect cell's highest level, moved by r²SCAN's step from its k-point to the true top, and the gap of 0.7 eV is HSE06's by our DFT code. These values leave out spin–orbit coupling, which narrows the ground state's gap by 0.15 eV.", "As the Fermi level rises through the gap, the defect's charge goes from +1 to 0. (+1/0) is shallow: no deeper state of its electron was found, and a hydrogen-like model with a calculated band mass of 0.25 free-electron masses binds it by under 0.01 eV. No negative state was found to be stable in the gap.", "Counting from the valence-band top, the study from r²SCAN+rVV10's energies, in the same gap, has (+1/0) shallow, under 0.01 eV from the conduction-band bottom by a hydrogen-like model.", "At a charge of +1, it has 2 Au at 2.97 Å, 4 Sb at 2.96 to 3.20 Å and 3 Na at 3.25 to 3.49 Å, where Na had 4 Sb at 3.12 to 3.35 Å, 3 Na at 3.28 to 3.45 Å and 4 Au at 3.35 to 3.51 Å (of which 2 Au are now 3.74 Å away), and lies 0.3 Å off the site.", "In HSE06 some of the charge is in a band at a charge of 0, so that state is left out.", "At a charge of −1 the extra electrons spread widely from each of the search's usual starting structures that settled in PBEsol, whose conduction band lies too low. So four distorted starting structures were relaxed again at a k-point where that band lies 0.23 eV higher. None gave a settled structure with those electrons localised in the gap. A DX centre isn't ruled out.", "These further numbers aren't settled. A state at a charge of 0 isn't counted, since some of the charge is in a band. If it is counted, then by HSE06's own states, at +1 and 0, (+1/0) lies 0.69 eV inside the conduction band. The energy of so spread an electron depends on the cell. At its one k-point, the perfect crystal's lowest empty level lies 1.03 eV above the conduction-band bottom, and the electron gains up to 0.11 eV by exchange with itself."], "on_the_method": {"known_error": "Twenty donors' levels were 0.13 eV from measured ones on average, but the eight deeper than 0.1 eV were 0.3 off and the worst 1.2."}}, "run_times": {"this_property": ["Our DFT code, r²SCAN single point, 2 runs (8 atoms): 9 s (48 k-points) and 17 s (192 k-points) on 4 vCPUs (Intel Xeon).", "Our DFT code, r²SCAN single point with band energies, 2 runs (8 atoms, 120 k-points): 19 s (bands at 64 k-points) and 23 s (bands at 118 k-points) on 4 vCPUs (AMD EPYC).", "Our DFT code, HSE06 single point with band energies (8 atoms, 105 k-points, bands at 7 k-points): 1.9 min on 16 vCPUs (AMD EPYC).", "Our DFT code, r²SCAN single point with band energies (8 atoms, 108 k-points, bands at 4 k-points): 11 s on 4 vCPUs (AMD EPYC).", "Our DFT code, r²SCAN DFPT Γ-point phonons, permittivity and Born charges with their ground state (8 atoms, 192 k-points, 1,200-point k-mesh for the density and further k-points of its own for the field's response): 1.8 min on 16 vCPUs (AMD EPYC).", "pydefect, finite-size charge corrections, 11 runs: 2 to 5 s each on 4 vCPUs (Intel Xeon), summing to 36 s.", "Its runs, timed or not, include those on the perfect crystal, and the semilocal search for the defect's structures."]}}